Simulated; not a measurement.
{"formula": "La6IrAg5", "space_group": "Cmmm", "property": "electric field gradients and quadrupole couplings", "method": {"name": "r²SCAN", "program": "dft", "known_error": "These runs use's own PAW data, which differ from the ground state's."}, "notes": ["The gradients are for atoms at rest. Vzz is the tensor's principal value of largest size. A coupling is the size of eQVzz/h, for the isotope's tabulated quadrupole moment Q (Stone, IAEA, INDC(NDS)-0833, 2021). A site's number counts its element's sites in the structure's order.", "Spin–orbit coupling is left out, which can move the gradients at and beside Ir. In our tests it moved some heavy elements' by next to nothing, and Bi's in Bi₂Se₃ by over half."], "caution": "Some of these results are doubtful; see the notes after them.", "structure": {"cell": {"a": 5.283, "b": 16.036, "c": 7.596}, "sites": [["La", "4k", 0, 0, 0.2293], ["La", "8n", 0, 0.3461, 0.2407], ["Ir", "2b", 0.5, 0, 0], ["Ag", "2c", 0.5, 0, 0.5], ["Ag", "4i", 0, 0.1853, 0], ["Ag", "4j", 0, 0.1712, 0.5]], "relaxed_in": "r²SCAN", "starting_structure": "a calculated one from the Alexandria database"}, "values": {"sites": {"La1": {"Vzz_1e21_V_per_m2": 5.12, "asymmetry": 0.35, "isotope": "139La", "quadrupole_coupling_size_MHz": 25.5, "highest_NQR_line_MHz": 5.39}, "La2": {"Vzz_1e21_V_per_m2": -2.21, "asymmetry": 0.67, "isotope": "139La", "quadrupole_coupling_size_MHz": 11.0, "highest_NQR_line_MHz": 2.24}, "Ir": {"Vzz_1e21_V_per_m2": -5.38, "asymmetry": 0.88, "Vzz_axis": "along a", "isotope": "191Ir", "quadrupole_coupling_size_MHz": 106, "highest_NQR_line_MHz": 59.6}, "Ag1": {"Vzz_1e21_V_per_m2": -4.95, "asymmetry": 0.05}, "Ag2": {"Vzz_1e21_V_per_m2": 1.73, "asymmetry": 0.78}, "Ag3": {"Vzz_1e21_V_per_m2": 2.79, "asymmetry": 0.51}}}, "ground_state": {"method": "r²SCAN", "program": "dft", "energy_above_hull_meV_per_atom": 24, "magnetic_order": "none"}, "notes_on_the_results": {"notes": ["By Löwdin's projections in the DFT code, Ir's d orbitals hold 8.06 electrons, and dxy + dx²−y² − (dxz + dyz)/2 − dz² is −0.01, with z along the axis of Vzz. These counts move charge from anions to cations, so they compare only between sites with like neighbours, and to about 0.03 electron. A positive imbalance makes Vzz more positive, but uneven p orbitals, which aren't counted, often outweigh it.", "The gradient at Ir is less sure than the known error says.", "At La1, La2, Ag1, Ag2 and Ag3, a coarser mesh of k-points may change the gradient by up to a quarter, or by 0.04 × 10²¹ V/m² where it is small.", "Where the asymmetry is near 1, Vzz's sign and axis say little."]}, "run_times": {"this_property": ["r²SCAN single point with electric field gradients (12 atoms, 576 k-points): 3.1 min on 4 vCPUs (Intel Xeon).", "r²SCAN single point with electric field gradients on a coarser k-mesh as a check (12 atoms, 320 k-points): 53 s on 4 vCPUs (Intel Xeon).", "r²SCAN single point (12 atoms, 320 k-points): 22 s on 16 vCPUs (AMD EPYC).", "Together these used 22 vCPU-minutes."]}}